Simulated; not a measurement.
{"formula": "YOF", "space_group": "Pnma", "property": "surface energy and band edges", "of": {"face": "(1 0 1)", "termination": "F (out of YF), with Y (out of YF) at 1.08 Å and O at 1.44 Å beneath it as cut"}, "method": {"name": "r²SCAN on a slab, with HSE06 for the band edges that are marked so", "program": "dft", "known_error": "In our tests on ten faces, ionisation energies were on average 0.4 eV off in HSE06 and 0.8 in r²SCAN, and up to 1.1 and 1.7 too low (MgO), and seven faces' affinities 0.3 and 0.4 eV off on average, and up to 0.9 and 1.2; the surface energy is untested."}, "notes": ["Those differ slightly, which adds to the error of any difference between the runs, and can by itself fail a check.", "The band edges are the crystal's own, and leave out the face's states in the gap.", "The cut isn't flat, but goes round some atoms.", "The cut breaks 9.3 Y–O (2.24 Å) and 4.6 Y–F (2.34 Å) bonds per nm², for the two new faces together.", "The slab is bare and stoichiometric. A learned potential (PET-OMat) chose its cut and starting positions, from which r²SCAN relaxed it, with its middle held. A reconstruction may have been missed.", "The remaining notes are on the crystal's structure and ground state.", "The gap in r²SCAN is typically 20 to 30% too narrow, by our tests."], "caution": "Some of these results are doubtful; see the notes after them.", "structure": {"cell": {"a": 10.961, "b": 3.697, "c": 4.064}, "sites": [["Y", "4c", 0.1014, 0.25, 0.2467], ["O", "4c", 0.0165, 0.25, 0.7449], ["F", "4c", 0.2736, 0.25, 0.5884]], "relaxed_in": "r²SCAN", "starting_structure": "a calculated one from the Alexandria database", "slab": {"atoms": 60, "thickness_A": 19.1, "surface_cell": {"a": 3.7, "b": 11.69, "gamma": 90.0}}}, "values": {"surface_energy_J_per_m2": 0.98, "ionisation_energy_eV": 6.01, "electron_affinity_eV": 0.38, "ionisation_energy_hse06_eV": 6.72, "electron_affinity_hse06_eV": 0.06, "gap_at_face_eV": 4.99, "empty_surface_states_below_conduction_bottom_eV": 0.63, "tensile_surface_stress_averaged_over_directions_N_per_m": 1.0, "outer_atoms_move_out_from_slab_middle_A": {"F": -0.56}}, "ground_state": {"method": "r²SCAN", "program": "dft", "energy_above_hull_meV_per_atom": 19, "magnetic_order": "none"}, "notes_on_the_results": {"notes": ["Relaxing forms new Y–F bonds of 2.42 Å in place of severed ones.", "The lowest of the face's empty states lies only 1.02 eV under the vacuum level, and so may reach well outside the face.", "The gap at the face isn't converged with thickness: a thinner slab's is at most 4.68 eV.", "Another cut of this face gives 1.01 J/m².", "The remaining notes are on the crystal's structure and ground state.", "The crystal lies 19 meV per atom above another structure of this formula, a measured one (COD 2106385) in space group R-3m."]}, "run_times": {"this_property": ["The learned potential PET-OMat, first guess at the structure, which DFT may not use (12 atoms): 12 s on 4 vCPUs (Intel Xeon).", "The learned potential PET-OMat, screening and relaxations of candidate slabs, 3 runs (at most 128 atoms): from 83 s (1 face) to 3.7 min (14 faces) on 16 vCPUs, summing to 6.8 min.", "r²SCAN relaxation in a fixed cell (12 atoms, 20 k-points, cell with vacuum, 4 steps): 16 s on 4 vCPUs (AMD EPYC).", "r²SCAN relaxation in a fixed cell, 6 runs (cell with vacuum): from 15 s (24 atoms, 20 k-points, 6 steps) to 25 s (60 atoms, 10 k-points, 7 steps) on 16 vCPUs (AMD EPYC), summing to 2.0 min.", "r²SCAN single point, 8 runs: from 7 s (12 atoms, 90 k-points) to 35 s (24 atoms, 30 k-points, cell with vacuum) on 4 vCPUs (AMD EPYC), summing to 2.2 min.", "r²SCAN single point, 5 runs (12 k-points, cell with vacuum): from 11 s (36 atoms) to 24 s (60 atoms) on 16 vCPUs (AMD EPYC), summing to 94 s.", "r²SCAN single point with band energies, 3 runs (cell with vacuum): from 26 s (24 atoms, 30 k-points, bands at 39 k-points) to 44 s (60 atoms, 12 k-points, bands at 21 k-points) on 16 vCPUs (AMD EPYC), summing to 1.7 min.", "r²SCAN single point with band energies, 2 runs (12 atoms, bands at 1 k-point): 7 s (36 k-points) and 8 s (50 k-points) on 4 vCPUs (AMD EPYC).", "HSE06 single point (12 atoms, 36 k-points): 9 s on 16 vCPUs (AMD EPYC).", "HSE06 single point, 3 runs (cell with vacuum): from 27 s (12 atoms, 12 k-points) to 14 min (36 atoms, 8 k-points) on 16 vCPUs (AMD EPYC), summing to 27 min.", "Together these used 11 vCPU-hours.", "These runs were for 4 cuts of its faces together."]}}